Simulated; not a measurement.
{"formula": "Cs3Bi2I6Cl3", "space_group": "P-3m1", "property": "relaxed structure and ground state", "method": {"name": "LDA", "program": "dft", "in_general": "The crystal is relaxed with density functional theory in a plane-wave PAW code, using LDA, the local density approximation, with spin. DFT starts from a learned potential's guess (PET-MAD or PET-OMat) where that lies near the starting structure, and from the starting structure too where the guess goes far. A few collinear magnetic orders are tried wherever a moment survives, and the relaxation keeps the starting symmetry unless such an order lowers it. All this is at 0 K, for perfectly ordered crystals, without zero-point energy, spin–orbit coupling, a Hubbard U or long-range dispersion forces.", "caveats": ["Spin–orbit coupling, which is left out, may narrow or close this gap. In our tests on 266 insulators with bismuth, pooled over methods from PBE and r²SCAN to hybrids and G₀W₀, it took 0.45 eV off the gap in the median, and up to 1.7.", "Its PAW files were made for PBE, and in tests two programs' LDA formation energies typically differed by 0.01 eV per atom, and by 0.02 in oxides."]}, "structure": {"cell": {"a": 8.029, "c": 9.695}, "sites": [["Cs", "1a", 0, 0, 0], ["Cs", "2d", "1/3", "2/3", 0.3182], ["Bi", "2d", "1/3", "2/3", 0.8344], ["I", "6i", 0.1599, 0.8401, 0.667], ["Cl", "3e", 0.5, 0, 0]], "relaxed_in": "LDA", "starting_structure": "a calculated one, made by putting other elements into a structure from the Materials Project or the Crystallography Open Database and relaxing it with the learned potential PET-OMat", "before_relaxation": {"space_group": "P-3m1", "cell": {"a": 8.418, "c": 10.367}, "sites": [["Cs", "1a", 0, 0, 0], ["Cs", "2d", "1/3", "2/3", 0.3162], ["Bi", "2d", "1/3", "2/3", 0.8423], ["I", "6i", 0.1659, 0.8341, 0.679], ["Cl", "3e", 0.5, 0, 0]]}}, "values": {"volume_Å3_per_atom": 38.66, "density_g_per_cm3": 5.17, "formation_energy_eV_per_atom": -1.181, "band_gap_eV": 1.68, "least_direct_gap_eV": 1.73, "magnetic_order": "none"}, "notes_on_the_results": {"notes": ["Relaxed Cs₃Bi₂I₆Cl₃: space group P-3m1, 14 atoms in the primitive cell, 38.66 Å³ per atom, 5.17 g/cm³", "Neighbours: Cs1 has 6 I at 3.92 Å and 6 Cl at 4.01 Å [CsI₆Cl₆ cuboctahedron]. Cs2 has 3 Cl at 3.86 Å and 9 I (6 at 4.02 and 3 at 4.15 Å) [CsCl₃I₉ cuboctahedron]. Bi has 3 Cl at 2.82 Å and 3 I at 2.91 Å. I has 1 Bi at 2.91 Å and 4 Cs (1 at 3.92, 2 at 4.02 and 1 at 4.15 Å). Cl has 2 Bi at 2.82 Å (180° apart) and 4 Cs (2 at 3.86 and 2 at 4.01 Å).", "Formation energy: −1.181 eV per atom, from bcc Cs (space group Im-3m), rhombohedral Bi (space group R-3m), solid I₂ (space group Cmce) and Cl₂ molecules.", "Magnetism: no moments survive from a start with parallel spins.", "Band gap (LDA): 1.68 eV, indirect, from a point near k = (0.12, 0.09, 0) to Γ. At their nearest, the two edges' k-points lie 0.16 Å⁻¹ apart. The least direct gap is 1.73 eV, at Γ. Spin–orbit coupling, which is left out, may narrow or close this gap. In our tests on 266 insulators with bismuth, pooled over methods from PBE and r²SCAN to hybrids and G₀W₀, it took 0.45 eV off the gap in the median, and up to 1.7. Here k is in the reciprocal axes of the conventional cell."]}, "run_times": {"this_calculation": ["The learned potential PET-MAD, first guess at the structure, which DFT may not use (14 atoms): 13 s on 4 vCPUs (Intel Xeon).", "LDA single point (14 atoms, 18 k-points, spin-polarised): 10 s on 4 vCPUs (AMD EPYC).", "LDA relaxation (14 atoms, 18 k-points, 8 steps): 19 s on 4 vCPUs (AMD EPYC).", "LDA relaxation (14 atoms, 100 k-points, 4 steps): 32 s on 16 vCPUs (Intel Xeon).", "LDA single point with band energies, 3 runs (14 atoms, 18 k-points): from 11 s (bands at 23 k-points) to 22 s (bands at 50 k-points) on 4 vCPUs (AMD EPYC), summing to 44 s.", "Together these used 14 vCPU-minutes."]}}